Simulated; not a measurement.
{"formula": "SrRh6Sn3Sb", "space_group": "P-6m2", "property": "Mössbauer parameters", "of": {"nucleus": "119Sn"}, "method": {"name": "r²SCAN", "program": "dft", "known_error": "In our tests its isomer shifts missed 27 measured ones by 0.12 mm/s on average, and its splittings were typically a quarter off, and too large for tin(II)."}, "notes": ["The parameters are for atoms at rest. Velocities are for the γ ray of 23.87 keV. The splitting has the sign of eQVzz, for the excited level's tabulated quadrupole moment Q of −132 mb (Stone, IAEA, INDC(NDS)-0833, 2021).", "The isomer shift is against CaSnO₃ or SnO₂, from the density at the nucleus by a straight line that is fitted to the measured shifts of 27 sites. How well it ranks similar crystals hasn't been tested.", "Spin–orbit coupling is left out, which can move the gradients at and beside Sn and Sb. In our tests it moved some heavy elements' by next to nothing, and Bi's in Bi₂Se₃ by over half."], "values": {"sites": {"Sn": {"isomer_shift_mm_per_s": 1.69, "quadrupole_splitting_mm_per_s": -1.1, "Vzz_1e21_V_per_m2": 12.6, "asymmetry": 0.59, "Vzz_axis": "at right angles to c"}}}, "structure": {"cell": {"a": 7.587, "c": 4.074}, "sites": [["Sr", "1a", 0, 0, 0], ["Rh", "3j", 0.532, 0.468, 0], ["Rh", "3k", 0.2051, 0.7949, 0.5], ["Sn", "3k", 0.8037, 0.1963, 0.5], ["Sb", "1c", "1/3", "2/3", 0]], "relaxed_in": "r²SCAN", "starting_structure": "a calculated one, made by putting other elements into a structure from the Materials Project or the Crystallography Open Database and relaxing it with the learned potential PET-OMat"}, "ground_state": {"method": "r²SCAN", "program": "dft", "energy_above_hull_meV_per_atom": 0, "magnetic_order": "none"}, "notes_on_the_results": {"notes": ["By Löwdin's projections, Sn's valence shell holds 1.31 s and 2.67 p electrons, of which the p orbital along the axis of Vzz holds 0.81 electrons, and the two across it 0.93 each on average. These counts move charge from anions to cations, so they compare only between sites with like neighbours, and to about 0.03 electron. In our tests an imbalance of under 0.2 electron followed the gradient poorly. In a few test crystals an s electron was worth about +3.6 mm/s of shift, and a p electron −0.4."]}, "run_times": {"this_property": ["r²SCAN single point with electric field gradients (11 atoms, 1,296 k-points): 18 s on 16 vCPUs (AMD EPYC).", "r²SCAN single point with electric field gradients (11 atoms, 588 k-points): 37 s on 4 vCPUs (AMD EPYC).", "r²SCAN single point (11 atoms, 588 k-points): 47 s on 4 vCPUs (AMD EPYC).", "Together these used 10 vCPU-minutes."]}}